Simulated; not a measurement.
{"property": "hyperfine couplings of a paramagnetic defect, as ESR and ENDOR would see them", "host": "silicon", "formula": "Si", "defect": "As on a site of Si next to S on a site of Si", "symbol": "As_Si–S_Si", "charge": 0, "spin_S": "1/2", "method": "Every coupling is calculated by DFT, and not measured, in the plane-wave PAW program VASP 6.6.1 (a patched build), with the tensors as in Szász, Hornos, Marsman and Gali (Phys. Rev. B 88, 075202). Each is under its method's name: the screened hybrid HSE06; DD-PBE0, an unscreened hybrid with a share of 1/ε∞ = 0.089 of exact exchange (with ε∞ from HSE06 in our DFT code); the meta-GGA r²SCAN; or the GGA PBEsol. With less exact exchange a trapped carrier tends to spread further. The cell has 216 sites, on r²SCAN's lattice from our DFT code, with the Γ point alone, a cutoff of 280 eV and the PAW files As_GW, S_GW and Si_GW. The starting structure and the spin came from an earlier search over sites, shapes and spins, in r²SCAN and HSE06 in our DFT code. That state was first relaxed more tightly in HSE06 in that program. HSE06 relaxed it at that spin, aiming at forces under 0.05 eV/Å. Each method was then made self-consistent at that one structure and spin, from HSE06's orbitals. To show the one k-point's error, which is probably smaller in the hybrids, PBEsol was also run on a 2×2×2 Monkhorst–Pack mesh. It leaves out the frozen core's polarisation at As, S and Si. The calculation is scalar-relativistic, with no spin–orbit coupling, and so has no g shift and no orbital term. It has no vibrations either. Nuclear spins, moments and abundances are from EasySpin's table, after Stone (IAEA INDC(NDS)-0658 and 0650).", "lab_check": "For nuclei other than transition-metal guests' own, the method passed its check against 73 measured couplings of 45 centres: HSE06's median error in a coupling's size was 7%, with 65 within 30%. DD-PBE0's was 7%, r²SCAN's 10% and PBEsol's 19%. HSE06's median error in 16 measured quadrupole couplings' sizes was 8%, and 58 of 71 centres had the point group of their source's model. Signs weren't checked, and many of the measured values were read from abstracts or from others' tables. Another 8 measured centres have no finished calculation.", "known_error": "In tests in HSE06 on a few centres, the largest coupling of the atom with the most spin changed by up to 7% in a cell twice as large (5 centres, in SiC, AlN, Si₃N₄ and HfO₂), by up to 3% with a higher cutoff and finer grids (9 centres), and by under 1% when relaxed further (10). In the first two of those tests, weaker couplings changed by up to 11% and 6%. All of those were at the Γ point. For five more centres in smaller cells of InGaZnO₄, In₂O₃ and ZnO, three of them at a mean-value point, the higher cutoff and finer grids changed none by over 4%. In narrower gaps the spin reaches further, and the errors are larger: for Se⁺ in Si, in PBEsol, 512 sites on a mesh changed the nearest Si's coupling by about 20%, and a weaker one by over a factor of two. Each PAW file was tested on a few small radicals or free ions, against all-electron X2C in PySCF in the same functional, with the coupling's operator by our own code. Each isotope below has VASP's error in a for the worst test with s-like spin, and for the worst with pure p or d spin, whose a comes from polarisation alone, where there was such a test. Those errors are percentages of the all-electron HSE06 value, and a positive one lies on the side away from zero. With p or d spin, much of r²SCAN's and PBEsol's difference from HSE06 in a is this error in the core's treatment, so b and the atoms' spins compare the functionals more fairly. The field gradients weren't tested in that way. Quadrupole couplings of B, Zn, Ga, Ge and In may be somewhat off. Searching 61 defects again, with three times the random moves, found a lower state at 7 of their 183 stable charges (4%).", "definitions": "Couplings are for H = S·A·I, with the state's whole spin S, and include the sign of the isotope's magnetic moment. The isotropic part a is the contact term. The axial part b is half of the dipolar principal value of largest size, so an axial tensor has a + 2b along its axis and a − b across it. At g = 2, 28.0 MHz splits a line by 1 mT. Vzz is the electric field gradient's principal value of largest size, and η is |Vxx − Vyy|/|Vzz|. In the methods other than HSE06, b and Vzz are from the principal values whose axes lie nearest to HSE06's. An atom's spin is the net spin, in electrons, of all the space that is nearer to it than to any other atom, so a vacancy's is shared among its neighbours. The parts by angular momentum are those within its PAW sphere, which misses much of a diffuse orbital and can take in some of a neighbour's. Places are in Å from the defect's middle. They and the axes are in the Cartesian frame of the primitive cell below. A small v is a vacancy.", "notes": ["In HSE06 24% of the net spin lies on the half of the cell's atoms that are furthest from the defect and from its main spins, so the cell is too small for this state, and its couplings would be quite different in a real crystal.", "In PBEsol on the mesh a level is partly filled, or a filled one lies above an empty one, so there the state isn't a gapped ground state at this spin."], "structure_in_HSE06": {"in_words": "One S lies 0.75 Å from a 4-fold site of Si, with 3 Si at 2.30 Å. One As lies on a 4-fold site of Si, with 3 Si at 2.37 Å. Those two atoms are 3.12 Å apart.", "atoms_as_element_x_y_z_spin": ["S 0.90 -0.90 -0.90 0.03", "As -0.90 0.90 0.90 0.01", "Si -0.88 -1.93 -1.93 0.09", "Si 1.93 -1.93 0.88 0.09", "Si 1.93 0.88 -1.93 0.09", "Si -2.30 2.30 -0.40 0.01", "Si 0.40 2.30 2.30 0.01", "Si -2.30 -0.40 2.30 0.01"]}, "spin_on_all_atoms_by_element": {"HSE06": {"As": 0.01, "S": 0.03, "Si": 0.97}, "DD-PBE0": {"As": 0.01, "S": 0.03, "Si": 0.96}, "r²SCAN": {"As": 0.01, "S": 0.02, "Si": 0.97}, "PBEsol": {"As": 0.01, "S": 0.03, "Si": 0.96}, "PBEsol on the mesh": {"As": 0.01, "S": 0.03, "Si": 0.96}}, "isotopes": {"³³S": {"I": "3/2", "γ/2π_MHz/T": 3.272, "Q_barn": -0.0678, "natural_abundance_percent": 0.76, "tests_on_radicals": {"with s-like spin": {"all_electron_a_in_HSE06_MHz": 230, "VASP's_error_percent": {"HSE06": 1, "r²SCAN": -3, "PBEsol": 3}}, "with pure p spin": {"all_electron_a_in_HSE06_MHz": 34.3, "VASP's_error_percent": {"HSE06": -1, "r²SCAN": -18, "PBEsol": 18}}, "VASP's_error_in_b_in_HSE06_percent": 0}}, "⁷⁵As": {"I": "3/2", "γ/2π_MHz/T": 7.315, "Q_barn": 0.314, "natural_abundance_percent": 100.0, "tests_on_radicals": {"with s-like spin": {"all_electron_a_in_HSE06_MHz": 1127, "VASP's_error_percent": {"HSE06": 2, "r²SCAN": -3, "PBEsol": 3}}, "with pure p spin": {"all_electron_a_in_HSE06_MHz": -25.0, "VASP's_error_percent": {"HSE06": 43, "r²SCAN": 218, "PBEsol": -30}}, "VASP's_error_in_b_in_HSE06_percent": 1}}, "²⁹Si": {"I": "1/2", "γ/2π_MHz/T": -8.465, "natural_abundance_percent": 4.6832, "tests_on_radicals": {"with s-like spin": {"all_electron_a_in_HSE06_MHz": -416, "VASP's_error_percent": {"HSE06": 1, "r²SCAN": -5, "PBEsol": 2}}, "with pure p spin": {"all_electron_a_in_HSE06_MHz": -145, "VASP's_error_percent": {"HSE06": 3, "r²SCAN": -15, "PBEsol": 8}}, "VASP's_error_in_b_in_HSE06_percent": -1}}}, "about_the_shells": "No symmetry was imposed on the runs. The approximate point group has those of the crystal's operations that keep the nearby atoms within 0.07 Å (0.2 Å in a flexible network, if its bonds match), and the main spins and their couplings within 15%, in HSE06 or on a mesh if one was run. Spins and tensors are averaged over it, since the supercell and its k-point often have less symmetry than the defect. Where they split like nuclei by more than that, the group found is too low. A shell is the nuclei of one element that lie about as far from the defect's middle and whose principal values match within about 5% of the largest, by symmetry or by chance. Its values are their mean, and its place, neighbours and axis are those of one of them. Only the defect's own atoms, those with the most spin and the most strongly coupled are given, and none that lies nearly as close to the defect's image in the next cell. The values are for one frozen structure, whose spin can be gathered on fewer atoms than ESR finds. A real centre that hops or tunnels between like distortions shows their average, and one on another of the host's sites may differ.", "approximate_point_group": "C3v", "shells": [{"nucleus": "³³S", "count": 1, "role": "the defect's own", "place_Å": "0.90 -0.90 -0.90", "from_the_nearest_atom_with_the_most_spin_Å": 2.3, "neighbours": "3 Si at 2.30 Å", "spin_on_each_atom": {"HSE06": 0.028, "DD-PBE0": 0.029, "r²SCAN": 0.025, "PBEsol": 0.029, "PBEsol on the mesh": 0.031}, "spin_in_its_sphere_in_HSE06": {"s": 0.029, "p": -0.01, "d": 0.003}, "isotropic_a_MHz": {"HSE06": 163, "DD-PBE0": 149, "r²SCAN": 153, "PBEsol": 119, "PBEsol on the mesh": 123}, "axial_b_MHz": {"HSE06": 1.86, "DD-PBE0": 1.43, "r²SCAN": 2.01, "PBEsol": 0.94, "PBEsol on the mesh": 0.9}, "principal_values_in_HSE06_MHz": [167, 161, 161], "axis_of_b_in_HSE06": "0.58 -0.58 -0.58", "quadrupole_coupling_eQVzz/h_MHz": {"HSE06": 30.8, "DD-PBE0": 29.5, "r²SCAN": 29.8, "PBEsol": 27.3, "PBEsol on the mesh": 28.9}, "η_in_HSE06": 0.0}, {"nucleus": "⁷⁵As", "count": 1, "role": "the defect's own", "caution": "Some of these results are doubtful; see the notes after them.", "place_Å": "-0.90 0.90 0.90", "from_the_nearest_atom_with_the_most_spin_Å": 4.0, "neighbours": "3 Si at 2.37 Å", "spin_on_each_atom": {"HSE06": 0.007, "DD-PBE0": 0.007, "r²SCAN": 0.007, "PBEsol": 0.008, "PBEsol on the mesh": 0.007}, "spin_in_its_sphere_in_HSE06": {"s": 0.005, "p": -0.001}, "isotropic_a_MHz": {"HSE06": 116, "DD-PBE0": 115, "r²SCAN": 113, "PBEsol": 118, "PBEsol on the mesh": 73.1}, "axial_b_MHz": {"HSE06": 0.56, "DD-PBE0": 0.43, "r²SCAN": 0.84, "PBEsol": 0.36, "PBEsol on the mesh": 0.64}, "principal_values_in_HSE06_MHz": [117, 115, 115], "axis_of_b_in_HSE06": "0.58 -0.58 -0.58", "quadrupole_coupling_eQVzz/h_MHz": {"HSE06": -105, "DD-PBE0": -96.3, "r²SCAN": -101, "PBEsol": -82.7, "PBEsol on the mesh": -91.1}, "η_in_HSE06": 0.0, "notes_on_the_results": {"caution": ["Between the one k-point and the mesh, PBEsol differs by over a third in this shell's largest hyperfine coupling, so every method is rough there."]}}, {"nucleus": "²⁹Si", "count": 3, "role": "the one with the most spin in HSE06", "place_Å": "-0.88 -1.93 -1.93", "neighbours": "1 S at 2.30 Å and 3 Si at 2.33 to 2.35 Å", "spin_on_each_atom": {"HSE06": 0.089, "DD-PBE0": 0.085, "r²SCAN": 0.091, "PBEsol": 0.071, "PBEsol on the mesh": 0.069}, "spin_in_its_sphere_in_HSE06": {"s": 0.004, "p": 0.028, "d": 0.001}, "isotropic_a_MHz": {"HSE06": -30.9, "DD-PBE0": -26.8, "r²SCAN": -36.8, "PBEsol": -20.6, "PBEsol on the mesh": -29.4}, "axial_b_MHz": {"HSE06": -8.99, "DD-PBE0": -8.71, "r²SCAN": -9.32, "PBEsol": -7.32, "PBEsol on the mesh": -6.95}, "principal_values_in_HSE06_MHz": [-48.8, -22.0, -21.7], "axis_of_b_in_HSE06": "0.58 0.57 0.57"}, {"nucleus": "²⁹Si", "count": 6, "place_Å": "0.47 4.97 -5.90", "from_the_nearest_atom_with_the_most_spin_Å": 5.88, "neighbours": "4 Si at 2.36 to 2.37 Å", "spin_on_each_atom": {"HSE06": 0.009, "DD-PBE0": 0.008, "r²SCAN": 0.009, "PBEsol": 0.008, "PBEsol on the mesh": 0.009}, "spin_in_its_sphere_in_HSE06": {"s": 0.002, "p": 0.001}, "isotropic_a_MHz": {"HSE06": -20.0, "DD-PBE0": -19.2, "r²SCAN": -18.8, "PBEsol": -19.0, "PBEsol on the mesh": -16.0}, "axial_b_MHz": {"HSE06": -0.49, "DD-PBE0": -0.48, "r²SCAN": -0.53, "PBEsol": -0.38, "PBEsol on the mesh": -0.42}, "principal_values_in_HSE06_MHz": [-20.9, -19.6, -19.3], "axis_of_b_in_HSE06": "0.85 -0.43 0.31"}, {"nucleus": "²⁹Si", "count": 3, "place_Å": "4.56 0.89 0.89", "from_the_nearest_atom_with_the_most_spin_Å": 3.86, "neighbours": "4 Si at 2.35 to 2.36 Å", "spin_on_each_atom": {"HSE06": 0.01, "DD-PBE0": 0.009, "r²SCAN": 0.01, "PBEsol": 0.009, "PBEsol on the mesh": 0.01}, "spin_in_its_sphere_in_HSE06": {"s": 0.002, "p": 0.001}, "isotropic_a_MHz": {"HSE06": -19.3, "DD-PBE0": -17.7, "r²SCAN": -18.7, "PBEsol": -16.3, "PBEsol on the mesh": -14.5}, "axial_b_MHz": {"HSE06": -0.69, "DD-PBE0": -0.64, "r²SCAN": -0.77, "PBEsol": -0.53, "PBEsol on the mesh": -0.57}, "principal_values_in_HSE06_MHz": [-20.7, -18.7, -18.5], "axis_of_b_in_HSE06": "0.75 -0.47 -0.47"}, {"nucleus": "²⁹Si", "count": 6, "place_Å": "1.82 -4.53 3.59", "from_the_nearest_atom_with_the_most_spin_Å": 3.76, "neighbours": "4 Si at 2.35 to 2.37 Å", "spin_on_each_atom": {"HSE06": 0.013, "DD-PBE0": 0.013, "r²SCAN": 0.013, "PBEsol": 0.012, "PBEsol on the mesh": 0.011}, "spin_in_its_sphere_in_HSE06": {"s": 0.002, "p": 0.001, "d": 0.001}, "isotropic_a_MHz": {"HSE06": -16.8, "DD-PBE0": -16.0, "r²SCAN": -16.7, "PBEsol": -14.1, "PBEsol on the mesh": -11.2}, "axial_b_MHz": {"HSE06": -0.77, "DD-PBE0": -0.73, "r²SCAN": -0.85, "PBEsol": -0.63, "PBEsol on the mesh": -0.46}, "principal_values_in_HSE06_MHz": [-18.4, -16.6, -15.5], "axis_of_b_in_HSE06": "0.94 0.00 0.34"}, {"nucleus": "²⁹Si", "count": 3, "place_Å": "5.94 -0.48 -5.93", "from_the_nearest_atom_with_the_most_spin_Å": 5.83, "neighbours": "4 Si at 2.35 to 2.36 Å", "spin_on_each_atom": {"HSE06": 0.004, "DD-PBE0": 0.004, "r²SCAN": 0.005, "PBEsol": 0.005, "PBEsol on the mesh": 0.005}, "spin_in_its_sphere_in_HSE06": {"s": 0.002, "p": 0.001}, "isotropic_a_MHz": {"HSE06": -17.4, "DD-PBE0": -17.1, "r²SCAN": -16.7, "PBEsol": -17.7, "PBEsol on the mesh": -14.2}, "axial_b_MHz": {"HSE06": -0.32, "DD-PBE0": -0.35, "r²SCAN": -0.38, "PBEsol": -0.37, "PBEsol on the mesh": -0.23}, "principal_values_in_HSE06_MHz": [-18.0, -17.1, -17.0], "axis_of_b_in_HSE06": "0.70 -0.08 -0.70"}, {"nucleus": "²⁹Si", "count": 3, "place_Å": "0.47 -0.47 -5.92", "from_the_nearest_atom_with_the_most_spin_Å": 4.46, "neighbours": "4 Si at 2.36 Å", "spin_on_each_atom": {"HSE06": 0.002, "DD-PBE0": 0.002, "r²SCAN": 0.002, "PBEsol": 0.003, "PBEsol on the mesh": 0.003}, "spin_in_its_sphere_in_HSE06": {"s": 0.001}, "isotropic_a_MHz": {"HSE06": -12.7, "DD-PBE0": -12.8, "r²SCAN": -12.3, "PBEsol": -14.7, "PBEsol on the mesh": -10.4}, "axial_b_MHz": {"HSE06": 0.05, "DD-PBE0": 0.03, "r²SCAN": 0.05, "PBEsol": 0.03, "PBEsol on the mesh": 0.0}, "principal_values_in_HSE06_MHz": [-12.8, -12.7, -12.6]}], "agreement_between_methods": {"about": "Each is against HSE06. The overlap is 1 − Σ|s − s′|/Σ(|s| + |s′|) over all atoms, and is 1 where their spins are the same. The counts and the mean are over the shells above that have a principal value of 5 MHz or more in HSE06, and the mean is of the changes' sizes, in the principal value whose axis lies nearest to that of HSE06's largest.", "DD-PBE0": {"overlap_of_the_atoms'_spins": 0.98, "shells_with_the_same_sign_of_a": "8 of 8", "same_strongest_shell": true, "mean_change_in_the_largest_principal_value_percent": 5}, "r²SCAN": {"overlap_of_the_atoms'_spins": 0.98, "shells_with_the_same_sign_of_a": "8 of 8", "same_strongest_shell": true, "mean_change_in_the_largest_principal_value_percent": 4}, "PBEsol": {"overlap_of_the_atoms'_spins": 0.93, "shells_with_the_same_sign_of_a": "8 of 8", "same_strongest_shell": true, "mean_change_in_the_largest_principal_value_percent": 14}}, "host_crystal": {"space_group": "Fd-3m", "primitive_cell_Å": ["0.0000 2.7221 -2.7221", "-2.7221 -2.7221 0.0000", "0.0000 2.7221 2.7221"], "supercell_matrix": [[-3, -6, -3], [-3, 0, 3], [-3, 0, -3]], "nearest_image_Å": 16.3}, "run_times": ["a rough start in PBEsol or PBEsol+U, an HSE06 relaxation, and the couplings in HSE06 and then in the three other methods, and in PBEsol on a mesh, in VASP (216 atoms): 3,763 s on 32 vCPUs (AMD EPYC)."]}